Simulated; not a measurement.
{"formula": "In2Te3", "space_group": "Cc", "property": "dielectric response", "method": {"name": "r²SCAN perturbation theory for the field, and r²SCAN+rVV10 finite displacements for the vibrations, at 0 K", "program": "dft", "known_error": "In our tests against measurements, in r²SCAN, electronic permittivities of main-group and closed-shell compounds were typically 4% too high (65 crystals), and static ones under 20 were 4% off (85, mostly measured at room temperature)."}, "notes": ["In our tests on crystals that have gaps under 1.5 eV and no Pb or Bi, the electronic permittivity was up to 40% off.", "The indices and the reflectance, at normal incidence, hold well below the gap and above the vibrations, and the polarisability is by Clausius and Mossotti's relation. A single permittivity is a mean over directions, and the single index and the reflectance follow from the mean electronic permittivity. The principal indices are listed lowest first, and the birefringence is their spread.", "Tensors have x along a and y in the plane of a and b, and a Born tensor is that of the atom at its site's listed position, with a row for each direction of the field. An element's sites are numbered in the structure's order.", "The listed frequencies are harmonic, at Γ and transverse, with each degenerate set given once. Stability away from Γ wasn't calculated.", "The static permittivity is for a cell that keeps its shape, so it leaves out any part from a piezoelectric strain.", "The values leave out spin–orbit coupling.", "The remaining notes are on the crystal's structure and ground state.", "Without spin–orbit coupling, a narrow gap in r²SCAN+rVV10 of a compound of Sb, Te, Hg or Tl can be too wide as well as too narrow.", "With spin–orbit coupling a gap in r²SCAN+rVV10 is usually too narrow, so it needn't be nearer the real one than the gap without."], "caution": "Some of these results are doubtful; see the notes after them.", "values": {"static_permittivity": 13.0, "electronic_permittivity": 8.87, "ionic_permittivity": 4.14, "refractive_index": 2.98, "principal_refractive_indices": [2.937, 2.962, 3.032], "birefringence": 0.096, "reflectance_below_the_gap": 0.247, "electronic_polarisability_Å3_per_formula_unit": 31.2, "static_permittivity_tensor": [[11.6, 0, -1.6], [0, 11.6, 0], [-1.6, 0, 15.8]], "electronic_permittivity_tensor": [[8.63, 0, 0.04], [0, 8.78, 0], [0.04, 0, 9.19]], "born_charges_e": [{"site": "In1", "mean": 2.73, "tensor": [[2.65, 0.41, 0.14], [-0.63, 2.68, 0.22], [-0.19, 0.01, 2.84]]}, {"site": "In2", "mean": 2.71, "tensor": [[2.62, 0.49, -0.33], [-0.53, 2.65, 0.03], [0.06, 0.34, 2.87]]}, {"site": "Te1", "mean": -1.95, "tensor": [[-1.29, -0.64, 0.61], [-0.56, -2.22, -0.17], [0.42, -0.17, -2.33]]}, {"site": "Te2", "mean": -1.71, "tensor": [[-1.59, -0.53, -0.42], [-0.55, -2.23, 0.06], [-0.43, -0.12, -1.32]]}, {"site": "Te3", "mean": -1.78, "tensor": [[-2.39, 0.17, 0], [0.1, -0.87, 0.59], [0.14, 0.7, -2.07]]}], "infrared_active_frequencies_cm-1": [28, 33, 35, 41, 47, 50, 60, 62, 65, 68, 78, 105, 125, 129, 130, 140, 143, 145, 146, 155, 157, 160, 161, 183, 183, 190, 191], "permittivity_that_each_adds": [0.92, 0.0, 0.48, 0.1, 0.01, 0.02, 0.01, 0.03, 0.06, 0.04, 0.01, 0.04, 0.0, 0.02, 0.02, 0.72, 0.18, 0.34, 0.05, 0.12, 0.01, 0.42, 0.01, 0.27, 0.11, 0.04, 0.1], "other_optical_frequencies_cm-1": [], "highest_polar_longitudinal_frequency_cm-1": 197}, "measured": ["Measured on In2Te3 (F-43m): static permittivity 16 (298 K).", "Measured on In2Te3 (α, F-43m): static permittivity 16."], "structure": {"cell": {"a": 13.137, "b": 7.614, "c": 8.373, "beta": 120.33}, "sites": [["In", "4a", 0, 0.0663, 0], ["In", "4a", 0.1612, 0.4068, 0.4978], ["Te", "4a", 0.0127, 0.4236, 0.1094], ["Te", "4a", 0.2194, 0.0806, 0.6531], ["Te", "4a", 0.3605, 0.3752, 0.1109]], "relaxed_in": "r²SCAN+rVV10", "starting_structure": "a calculated one from the Open Quantum Materials Database"}, "ground_state": {"method": "r²SCAN+rVV10", "program": "dft", "energy_above_hull_meV_per_atom": 7, "magnetic_order": "none"}, "notes_on_the_results": {"notes": ["The least direct gap is only 0.87 eV in r²SCAN+rVV10, whose gaps are usually too narrow, so the electronic permittivity and the figures that grow with it may be too large. In our tests r²SCAN's ε∞ was 7% above measurement in GaAs, but 29% in Cu₂O, whose band edge has d states.", "Of the 4.14 that the ions add to the mean permittivity, 0.92 comes from the vibration at 28 cm⁻¹ (kinetic energy 73% Te and 27% In), 0.72 from that at 140 cm⁻¹ (50% Te and 50% In) and 0.48 from that at 35 cm⁻¹ (69% Te and 31% In). The polar vibrations' mean frequency, weighted by what each adds and taken over inverse squares, is 48 cm⁻¹.", "The lowest optical vibration's kinetic energy is 73% Te and 27% In, and the highest one's 63% In and 37% Te.", "The remaining notes are on the crystal's structure and ground state.", "The crystal lies 7 meV per atom above another structure of this formula, one from our own calculations in space group Cc too but with its atoms arranged differently."]}, "run_times": {"this_property": ["r²SCAN+rVV10 finite-difference Γ-point phonons with their ground state (10 atoms, 64 k-points): 2.5 min on 16 vCPUs (AMD EPYC).", "r²SCAN DFPT permittivity and Born charges with their ground state (10 atoms, 64 k-points, further k-points of its own for the field's response): 99 s on 16 vCPUs (AMD EPYC).", "Together these used 67 vCPU-minutes."]}}